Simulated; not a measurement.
{"formula": "RbLiUTe3", "space_group": "Cmcm", "property": "electric field gradients and quadrupole couplings", "method": {"name": "r²SCAN+rVV10", "program": "dft", "known_error": "In our tests on 74 crystals, none a known magnet or with a U, 83 quadrupole couplings lay typically 10% from the measured ones, but small ones can be far off, and in four salts with nearly degenerate d orbitals Fe's Mössbauer splittings were mostly 1.6 to 3 times too large."}, "notes": ["The gradients are for atoms at rest. Vzz is the tensor's principal value of largest size. A coupling is the size of eQVzz/h, for the isotope's tabulated quadrupole moment Q (Stone, IAEA, INDC(NDS)-0833, 2021). A site's number counts its element's sites in the structure's order.", "Spin–orbit coupling is left out, which can move the gradients at and beside U and Te. In our tests it moved some heavy elements' by next to nothing, and Bi's in Bi₂Se₃ by over half.", "The gradients are those of the magnetic state, whose order, uneven filling of the orbitals or slight distortion can give a site a gradient or an asymmetry that the structure's symmetry forbids. Where it makes a site's atoms differ, the largest is given. An NQR line leaves out the hyperfine field of that order, which would split it.", "The remaining notes are on the crystal's structure and ground state.", "A partly filled 5f shell has several states in r²SCAN, and a calculation can end in one that is up to 0.1 eV per atom above the lowest, with another gap and another ranking of the magnetic orders.", "The ground state's moments on uranium are the spins alone, without the orbital moments that spin–orbit coupling brings. The real moments on uranium, and their order, may be quite different, or they may vanish.", "With moments on an open 5f shell, the gap in r²SCAN+rVV10 was typically one to two thirds of HSE06's in our tests, both without spin–orbit coupling, which may narrow them.", "With spin–orbit coupling a gap in r²SCAN+rVV10 is usually too narrow, so it needn't be nearer the real one than the gap without.", "r²SCAN+rVV10 can choose the wrong magnetic order, or give one to a crystal that really has none."], "caution": "Some of these results are doubtful; see the notes after them.", "values": {"sites": {"Rb": {"Vzz_1e21_V_per_m2": 0.68, "asymmetry": 0.26, "isotope": "87Rb", "quadrupole_coupling_size_MHz": 2.2, "highest_NQR_line_MHz": 1.11}, "Li": {"Vzz_1e21_V_per_m2": -0.034, "asymmetry": 0.92, "Vzz_axis": "along c", "isotope": "7Li", "quadrupole_coupling_size_MHz": 0.033, "highest_NQR_line_MHz": 0.019}, "U": {"Vzz_1e21_V_per_m2": null}, "Te1": {"Vzz_1e21_V_per_m2": -1.8, "asymmetry": 0.34}, "Te2": {"Vzz_1e21_V_per_m2": -1.85, "asymmetry": 0.31}}}, "structure": {"cell": {"a": 4.528, "b": 15.395, "c": 11.727}, "sites": [["Rb", "4c", 0, 0.255, 0.25], ["Li", "4c", 0, 0.5389, 0.25], ["U", "4a", 0, 0, 0], ["Te", "4c", 0, 0.9405, 0.25], ["Te", "8f", 0, 0.37, 0.5493]], "relaxed_in": "r²SCAN+rVV10", "starting_structure": "a calculated one from the Open Quantum Materials Database"}, "ground_state": {"method": "r²SCAN+rVV10", "program": "dft", "energy_above_hull_meV_per_atom": 5, "magnetic_order": "antiferromagnetic"}, "notes_on_the_results": {"notes": ["In 10²¹ V/m², Vzz comes out as +5.99 (asymmetry 0.80) at U. That isn't given as a value, since the f shell may be partly filled, and this calculation can't be relied on for which of its orbitals are filled.", "Where the asymmetry is near 1, Vzz's sign and axis say little.", "The remaining notes are on the crystal's structure and ground state.", "The ground state's band edges weren't searched for again with spin–orbit coupling, so its gap with that may be too wide."]}, "run_times": {"this_property": ["r²SCAN+rVV10 single point with electric field gradients (24 atoms, 48 k-points, spin-polarised): 30 min on 16 vCPUs (Intel Xeon)."]}}